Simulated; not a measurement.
{"formula": "TmBiCl6", "space_group": "C2", "property": "effective masses", "method": {"name": "r²SCAN+rVV10 without spin–orbit coupling or phonons, as the bare bands' conductivity masses, averaged over each edge's carriers at 300 K", "program": "Our DFT code and BoltzTraP2 26.3.1"}, "notes": ["The layers lie in the ab plane.", "A carrier's mass is the harmonic mean over directions.", "The distance to the next band is the least at one k-point, among the states within 0.1 eV of the edge.", "Spin–orbit coupling on its heavy atoms can change the masses markedly.", "Real 4f levels, which are left out, can lie within the gap, and then take the place of a band edge.", "Coordinates of k are in the reciprocal axes of the conventional cell.", "The remaining notes are on the crystal's structure and ground state.", "Tm is calculated as trivalent, with its 4f electrons held in the core, so their moment and levels are left out. Its PAW file is pslibrary's, regenerated with an added f projector that was set by agreement with VASP.", "Tm's empty 4f level may really lie below the conduction band, and narrow the gap.", "Without spin–orbit coupling, the gap in r²SCAN+rVV10 of a compound of Pb, Bi or Po can be far wider than the real one, as it is in PbTe and Bi₂Te₃.", "With spin–orbit coupling a gap in r²SCAN+rVV10 is usually too narrow, so it needn't be nearer the real one than the gap without.", "The ground state's values with spin–orbit coupling are our DFT code's without it, plus the changes that VASP finds in r²SCAN, since our DFT code can't add it with our PAW files that hold 4f electrons in the core."], "caution": "Some of these results are doubtful; see the notes after them.", "structure": {"cell": {"a": 6.837, "b": 11.828, "c": 6.314, "beta": 110.99}, "sites": [["Tm", "2a", 0, 0, 0], ["Bi", "2a", 0, 0.6678, 0], ["Cl", "4c", 0.2272, 0.8406, 0.2547], ["Cl", "4c", 0.2339, 0.0055, 0.7541], ["Cl", "4c", 0.2479, 0.1545, 0.2492]], "relaxed_in": "r²SCAN+rVV10", "starting_structure": "a calculated one from the Open Quantum Materials Database"}, "values": {"electron_mass_mₑ": 5.1, "electron_masses_by_direction_mₑ": {"along b": 3.5, "along a": 4.0, "normal to the ab plane": 17}, "electron_mass_within_layers_mₑ": 3.7, "electron_density_of_states_mass_mₑ": 6.1, "effective_density_of_conduction_states_at_300_K_per_cm3": 3.8e+20, "conduction_bottom_at": "near k = (0.04, 0, 0.2)", "distance_to_the_next_conduction_band_eV": 0.25, "hole_mass_mₑ": 3.3, "hole_masses_by_direction_mₑ": {"at 13° from the normal to the bc plane": 2.1, "at 13° from c": 4.1, "along b": 5.3}, "hole_mass_within_layers_mₑ": 3.4, "hole_density_of_states_mass_mₑ": 6.8, "effective_density_of_valence_states_at_300_K_per_cm3": 4.5e+20, "valence_top_at": "near k = (0.23, 0.07, 0.25)", "distance_to_the_next_valence_band_eV": 0.41}, "ground_state": {"method": "r²SCAN+rVV10", "program": "our DFT code", "energy_above_hull_meV_per_atom": 12, "magnetic_order_without_4f_moments": "none"}, "notes_on_the_results": {"notes": ["The remaining notes are on the crystal's structure and ground state.", "The ground state's band edges weren't searched for again with spin–orbit coupling, so its gap with that may be too wide."], "on_the_method": {"known_error": "We have no test on bands as narrow as its electrons' and holes', whose masses depend strongly on the functional, and whose real carriers often hop as small polarons."}}, "run_times": {"this_property": ["Our DFT code, r²SCAN+rVV10 single point with band energies, 4 runs (8 atoms, 36 k-points): from 12 s (bands at 76 k-points) to 17 s (bands at 320 k-points) on 16 vCPUs (Intel Xeon), summing to 55 s.", "Our DFT code, r²SCAN+rVV10 single point with band energies, 2 runs (8 atoms, 36 k-points): 15 s (bands at 2 k-points) and 25 s (bands at 43 k-points) on 4 vCPUs (Intel Xeon).", "BoltzTraP2, band interpolation and Boltzmann transport (8 atoms, 5 bands, 362 irreducible k-points): 9 s on 4 vCPUs (Intel Xeon).", "Together these used 18 vCPU-minutes."]}}